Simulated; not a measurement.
{"formula": "PdPt", "space_group": "Pmmn", "property": "optical response and colour of a metal", "method": {"name": "r²SCAN", "program": "dft", "known_error": "In our tests on 21 metals, its reflectance near 633 nm missed the measured one by 4 percentage points in the median, but by 19 to 28 in copper, TiN and AuAl₂, and in an earlier test by 38 in VN."}, "notes": ["The spectrum is that of independent particles, without local fields or spin–orbit coupling. The free electrons' damping isn't calculated, but taken as 0.1 eV. The transitions between bands are smeared by 0.1 eV, and their lifetimes, which would smooth peaks and dips, are left out.", "A reflectance is a flat surface's at normal incidence, and the colour is that of its mirror reflection in daylight. They and ε are means over polarisations. The film is free-standing and has that mean ε, and the sunlight is AM1.5G. The sphere is far smaller than the wavelength, and a value for a range is a mean over photon energy.", "These are the figures of the magnetic order that is given, and can change much with that order. The plasma energy and colour can be far off if the moments are false.", "The lowest plasmon is taken as the first energy at which ε₁ rises through zero with an ε₂ under 2, or under 5 if that zero is sharp."], "caution": "The crystal's structure or ground state is in some doubt; see the notes after the results.", "values": {"unscreened_plasma_energy_of_free_electrons_eV": 6.71, "least_unscreened_plasma_energy_over_polarisations_eV": 6.43, "polarisation_of_plasmon_and_onset": "none, as they are those of the mean ε", "lowest_plasmon_eV": null, "interband_onset_eV": null, "reflectance_percent": {"450 nm": 67, "550 nm": 73, "633 nm": 76, "650 nm": 76}, "permittivity_at_633_nm": {"ε1": -21, "ε2": 21}, "interband_ε2": {"0.5 eV": 141, "0.75 eV": 66, "1 eV": 47, "1.25 eV": 36, "1.5 eV": 30, "2 eV": 20, "3 eV": 12, "5 eV": 4.4}, "plasmonic_quality_−ε1/ε2_at_633_nm": 0.99, "colour_CIELAB": {"L*": 88, "a*": 1, "b*": 4, "C*": 4}, "sunlight_absorbed_by_an_opaque_piece_percent": 22, "daylight_through_a_10_nm_film_percent": 20, "width_of_hyperbolic_range_eV": 0.0, "absorption_of_a_small_sphere_in_water_um2_per_um3": {"400 to 700 nm": 12, "700 to 1350 nm": 2.4}, "mean_interband_ε2_from_800_to_2500_nm": 55}, "structure": {"origin_choice": 2, "cell": {"a": 2.773, "b": 3.933, "c": 5.548}, "sites": [["Pd", "2a", 0.25, 0.25, 0.1251], ["Pt", "2a", 0.25, 0.25, 0.6237]], "relaxed_in": "r²SCAN", "starting_structure": "a calculated one from the Alexandria database"}, "ground_state": {"method": "r²SCAN", "program": "dft", "energy_above_hull_meV_per_atom": 15, "magnetic_order": "ferromagnetic"}, "notes_on_the_results": {"notes": ["The free electrons' plasma energy is 6.71 eV (6.9 along a, 6.4 along b and 6.8 along c). The mean ε₁ first rises through zero at 7.10 eV, but with an ε₂ of 3.1 that is too damped to count as a plasmon. With such a loss a zero counts only if its width is under a fifth of its energy, and this one's width is 6.34 eV. The mean ε has no plasmon up to 24 eV.", "The mean ε₂ of the transitions between bands is already over 1 at 0.3 eV, the lowest energy that is looked at, so no onset is given.", "The absorption of a small sphere of it in water has no strong, clear peak between 0.5 and 5 eV, but rises to 118 μm² per μm³ by 5 eV. The sphere's plasmon needs ε₁ near −3.5 and a small ε₂.", "From 6.95 eV to 7.63 eV, ε₁ is negative for one polarisation and positive for another. But to count as hyperbolic it has to be larger in size than ε₂ in both, and no such range is 0.05 eV wide. Within that stretch it comes nearest at 7.36 eV, where ε is −0.25 + 3.2i along a, 0.12 + 3.0i along b and 0.49 + 2.9i along c.", "The remaining notes are on the crystal's structure and ground state.", "The crystal lies 15 meV per atom above another structure of this formula, one from the Materials Project in space group R-3m.", "DFT often gives a metal weak moments that the real one lacks, so this one's may not be real.", "The moments vanish in a run with spin–orbit coupling, so the magnetic order that is given may exist only without it."]}, "run_times": {"this_property": ["r²SCAN single point with independent-particle optics (4 atoms, 3,510 k-points, 1,755-point k-mesh for the optics, 79 bands, k·p interpolation between the k-points, spin-polarised): 2.1 min on 16 vCPUs (Intel Xeon)."]}}